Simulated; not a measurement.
{"material": "amorphous Ta₀.₉Ga₀.₁O₂.₄ on 4H-SiC", "family": "amorphous insulators on GaN and silicon carbide", "design": {"channel": "4H-SiC", "host": "Ta", "guest": "Ga", "share": 0.1, "nitrogen": 0}, "what": "band alignment of amorphous Ta₀.₉Ga₀.₁O₂.₄ on 4H-SiC(0001)", "method": "The line-up is the mean of 10 stacks in r²SCAN, and the insulator's edges are the median of 6 vibrating cells in dielectric-dependent PBE0. All were quenched with the learned potential PET-MAD. The channel's edges are HSE06's, with spin–orbit coupling. The code is our DFT code, but for the channel's lattice and spin–orbit shift and the permittivity, which are VASP's. The interfaces are abrupt, with no interlayer. A stack has a gap if r²SCAN gives it over 0.3 eV at its one k-point. The others are averaged in, and the barriers are unsound if they are the majority. The optical permittivity is from r²SCAN in VASP.", "check_against_measurements": {"summary": "Barriers for holes were compared with 18 photoemission values from three groups, mostly of simple oxides on GaN. A change of insulator within one group's values was 0.63 eV off, against 1.03 eV for predicting no change, but among the metal oxides alone it was hardly better than predicting no change. Barriers for electrons failed the same check (1.6 eV off, no better than no change), and oxynitrides, the interface's own dipole and the other properties are unchecked.", "properties": {"barrier for holes": {"bar": "missed, with an error in a change of 0.63 eV, where 0.5 was allowed and predicting no change gives 1.03", "least_change_taken_as_resolved": "0.65 eV"}}, "failed": {"barrier for electrons": "an error in a change of 1.63 eV, against a bar of 0.50 and 1.60 for predicting no change"}}, "known_limit": "Against 12 measured cases on GaN and SiC, ten of this method's conduction edges were within about 0.8 eV, as often high as low. MgO's was about 3 eV too low, and that of an oxide of Al and Ti 1.5 eV too high. So a change in the barrier for electrons between insulators was no better than predicting none.", "caveats": ["By our own rule, a cell is partly crystallised if its cations' strongest Bragg peak is over half a perfect crystal's. Glassy ones have 0.15 to 0.4 of it, and some lie between.", "The hybrid's gaps of these glasses can miss those of real films by about 2 eV either way. Silica's is 9.9 eV against a measured 8.9 (Afanas'ev and Stesmans, 2000), and MgO's barriers on GaN are 2.3 eV for holes and 0.1 for electrons, against a measured 1.2 and 2.8 (Supardan and colleagues, 2019)."], "percent_of_stacks_with_a_gap": 100.0, "channel_gap_ev": 3.137, "values": {"electron_barrier_ev": 0.277, "hole_barrier_ev": 2.243, "insulator_gap_ev": 5.656, "density_g_cm3": 6.617, "optical_permittivity": 3.832}, "standard_errors_of_sampling": {"electron_barrier_ev": 0.099, "hole_barrier_ev": 0.125, "insulator_gap_ev": 0.11, "density_g_cm3": 0.159, "optical_permittivity": 0.094}, "partly_crystallised_but_counted_with_the_rest": {"stacks": "0 of 10", "cells_of_the_glass": "0 of 6"}, "definitions": "The barrier for holes is the channel's valence edge less the insulator's, and that for electrons is the insulator's conduction edge less the channel's. By our own rule, the glass's valence edge passes over one filled level for every 20 anions, which in oxides usually puts it 0.2 to 0.7 eV under the highest, and with nitrogen can put it further. Its conduction edge passes over up to as many empty levels that are spread over fewer than ten atoms.", "run_times": ["r²SCAN and HSE06 on the channel's crystal in our DFT code (8 atoms): 8 s on 16 vCPUs (Intel Xeon).", "melt, quench and vibrations of the glass with PET-MAD, 6 runs (102 atoms): 1,835 to 2,426 s each on 4 vCPUs (AMD EPYC).", "r²SCAN relaxation of the glass in our DFT code, 6 runs (102 atoms): 229 to 603 s each on 16 vCPUs (AMD EPYC).", "levels of the glass in our DFT code, once with HSE06 and twice with dielectric-dependent PBE0, 6 runs (102 atoms): 253 to 460 s each on 16 vCPUs (AMD EPYC, Intel Xeon).", "melt and quench of the insulator on the channel with PET-MAD, 10 runs (275 atoms): 1,042 to 1,812 s each on 16 vCPUs (AMD EPYC).", "r²SCAN relaxation of the stack in our DFT code, 10 runs (371 atoms): 186 to 407 s each on 16 vCPUs (AMD EPYC, Intel Xeon)."]}